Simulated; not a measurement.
{"formula": "K2SO4", "space_group": "Pnma", "property": "the electronic and static permittivities, Born charges and optical vibrations at Γ", "method": {"name": "the dielectric response, starting from the crystal as relaxed in r²SCAN+rVV10", "program": "our DFT code", "run_in": "r²SCAN+rVV10", "as_run": ["Our DFT code calculated the response to a field by perturbation theory in r²SCAN, and the vibrations at Γ from displacements in r²SCAN+rVV10, for the relaxed crystal."], "by_quantity": ["birefringence: r²SCAN, of the electrons alone, at long wavelengths; in size", "electronic permittivity: r²SCAN", "refractive index: r²SCAN, of the electrons alone, at long wavelengths"], "in_general": "Perturbation theory gives the electronic permittivity and, except in most magnets, the Born charges. Where it can't take the ground state's functional, another stands in. Harmonic vibrations give the ions' part. Against measurements, r²SCAN's electronic permittivity was typically 5% off (HSE06's 2%), at worst 31% high or 66% low, and the top frequency 3%. Across 120 crystals, r²SCAN's static permittivity was typically 4% off below 20, and 21% above. Our DFT code gives the electrons' response and force constants. A repeat uses VASP. Our own scripts take slopes where runs give only forces or Berry phases, impose symmetry and sum rules, find the modes, and apply Gonze and Lee's formulas."}, "notes": ["Our DFT code calculated the response to a field by perturbation theory in r²SCAN, and the vibrations at Γ from displacements in r²SCAN+rVV10, for the relaxed crystal."], "structure": {"cell": {"a": 7.399, "b": 5.678, "c": 9.939}, "sites": [["K", "4c", 0.0136, 0.25, 0.2005], ["K", "4c", 0.3306, 0.25, 0.9088], ["S", "4c", 0.266, 0.25, 0.5797], ["O", "4c", 0.2017, 0.25, 0.4378], ["O", "4c", 0.4656, 0.25, 0.5851], ["O", "8d", 0.1947, 0.0366, 0.648]], "relaxed_in": "r²SCAN+rVV10", "starting_structure": "a measured one from the Crystallography Open Database"}, "values": {"electronic_permittivity": "2.31 (in r²SCAN)", "static_permittivity": 5.8, "refractive_index": "1.521 (in r²SCAN)", "birefringence": "0.007 (in r²SCAN)", "lowest_optical_vibration_at_Γ_in_cm⁻¹": 55, "highest_vibration_at_Γ_without_the_longitudinal_shift_in_cm⁻¹": 1169, "highest_vibration_at_Γ_with_the_longitudinal_shift_in_cm⁻¹": 1190}, "notes_on_the_results": {"notes": ["Electronic permittivity ε∞, with the ions held: 2.32 along a, 2.31 along b and 2.30 along c, with a mean of 2.31. Well below the gap and above the vibrations, the mean gives a refractive index of 1.521, and the birefringence is 0.007.", "Born charges in e, as means over directions: K1 +1.24, K2 +1.19, S +3.25, O1 −1.43 (principal values −2.17, −1.07 and −1.06), O2 −1.39 (principal values −2.19, −1.00 and −0.98), O3 −1.43 (principal values −2.19, −1.07 and −1.03).", "Static permittivity, with the ions free and the cell held: 5.09 along a, 6.34 along b and 5.84 along c, with a mean of 5.76. Of the 3.44 that the ions add to the mean, 0.66 comes from the vibration at 162 cm⁻¹ (kinetic energy 46% O and 45% K), 0.44 from that at 95 cm⁻¹ (87% O and 11% K) and 0.41 from that at 190 cm⁻¹ (58% K, 29% O and 13% S). The polar vibrations' mean frequency, weighted by what each adds and taken over inverse squares, is 147 cm⁻¹.", "Optical vibrations at Γ, without the longitudinal shift, run from 55 to 1169 cm⁻¹, and number 81. The lowest one's kinetic energy is 53% O and 39% K, and the highest one's 55% O and 45% S. With the field that a long polar wave brings, the highest frequency in any direction is 1190 cm⁻¹."]}, "run_times": {"this_calculation": ["Our DFT code, r²SCAN+rVV10 finite-difference Γ-point phonons with their ground state (28 atoms, 24 k-points): 25 min on 16 vCPUs (AMD EPYC).", "Our DFT code, r²SCAN DFPT permittivity and Born charges with their ground state (28 atoms, 24 k-points): 2.8 min on 16 vCPUs (Intel Xeon).", "Together these used 7.5 vCPU-hours."]}}